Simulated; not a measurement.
{"formula": "Sr2Pd4In3", "space_group": "Cmce", "property": "Bader charges", "method": {"name": "r²SCAN, with Bader's analysis of the density", "program": "our DFT code", "known_error": "In our tests on over 100 crystals, our DFT code's and VASP's mean charges of an element differed by 0.01 e in the median, and by about 0.3 e at most, in perchlorates, where our DFT code's match a calculation with all the electrons."}, "notes": ["Sites are numbered by element in the order of the structure's list, and are given only where an element's atoms differ by 0.05 e or more.", "A Bader charge is not an oxidation state: in a salt it's usually smaller, and in an alloy it also counts how the atoms share the space.", "Our own script averages the atoms' charges, and gives any maximum of the density on a bond between two like atoms of a non-metal or metalloid to those atoms.", "Electrons between the atoms, as in an electride, count as an atom's unless the density has a maximum there."], "structure": {"cell": {"a": 6.141, "b": 16.696, "c": 7.682}, "sites": [["Sr", "8f", 0, 0.1036, 0.4165], ["Pd", "8e", 0.25, 0.4303, 0.25], ["Pd", "8f", 0, 0.1721, 0.0168], ["In", "4a", 0, 0, 0], ["In", "8e", 0.25, 0.2661, 0.25]], "relaxed_in": "r²SCAN", "starting_structure": "a calculated one from the Alexandria database"}, "values": {"mean_charges_e": {"Sr": 1.35, "Pd": -0.84, "In": 0.22}, "charges_of_unlike_sites_e": {"Pd1": -0.8, "Pd2": -0.88, "In1": 0.15, "In2": 0.25}, "mean_basin_volumes_Å3": {"Sr": 18.8, "Pd": 23.7, "In": 21.5}}, "ground_state": {"method": "r²SCAN", "program": "our DFT code", "energy_above_hull_meV_per_atom": 31, "magnetic_order": "none"}, "run_times": {"this_property": ["Our DFT code, r²SCAN single point with Bader charges (18 atoms, 216 k-points): 20 s on 16 vCPUs (AMD EPYC)."]}}